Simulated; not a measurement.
{"formula": "HfS3", "space_group": "Cmcm", "property": "point defect", "of": {"defect": "Br on S's site", "site": ["S", "4c", 0, 0.7239, 0.25]}, "method": {"name": "HSE06 supercell at one k-point, with the atoms held where r²SCAN+rVV10 left them after a search in PBEsol, and corrected for its size", "program": "VASP 6.6.1, with our DFT code for the band gap and the permittivities, and pydefect 0.10.1 for the correction"}, "notes": ["Charges from +1 to −3 were calculated, in a supercell of 48 atoms whose images lie 10.1 Å apart. There, at one mean-value k-point, away from Γ, VASP relaxed 20 defect structures with PBEsol, and then, with r²SCAN+rVV10, the best at each charge that the defect held. A relaxation stops, often at its first step in the second functional, once it is predicted to gain under 4 meV more in the first or 8 meV in the second, and that gain is counted. One that runs out of steps may have up to 50 meV left. The size correction (after Kumagai and Oba) uses a static permittivity of 5.5 to 14.3 by axis. Of two sites it is on the one that is lowest at a charge of +1, by 0.52 eV in PBEsol. Its other charges were started only there, and on another site its levels may differ.", "Only the nearest neighbours are listed, so longer bonds may be left out.", "The remaining notes are on the crystal's structure and ground state.", "The gap in r²SCAN+rVV10 is typically 20 to 30% too narrow, by our tests."], "caution": "Some of these results are doubtful; see the notes after them.", "structure": {"cell": {"a": 5.1, "b": 18.193, "c": 3.596}, "sites": [["Hf", "4c", 0, 0.1742, 0.25], ["S", "4c", 0, 0.7239, 0.25], ["S", "8g", 0.2042, 0.9111, 0.25]], "relaxed_in": "r²SCAN+rVV10", "starting_structure": "a calculated one from the Alexandria database"}, "values": {"host_band_gap_eV": 1.79, "stable_charges": [1, -1], "transition_levels": [{"charges": "+1/-1", "above_valence_band_eV": 1.5, "below_conduction_band_eV": 0.29}]}, "ground_state": {"method": "r²SCAN+rVV10", "program": "our DFT code", "energy_above_hull_meV_per_atom": 8, "magnetic_order": "none"}, "notes_on_the_results": {"notes": ["VASP then ran HSE06 on five of the defect's structures and on the perfect cell, with the atoms held. Those are the states that were stable in r²SCAN or might become so, and the hybrid hasn't tested any other charge. The valence-band top is the perfect cell's highest level, moved by r²SCAN's step from its k-point to the true top, and the gap of 1.8 eV is HSE06's by our DFT code. These values leave out spin–orbit coupling, which hardly changes the ground state's gap.", "As the Fermi level rises through the gap, the defect's charge goes from +1 to −1. (+1/−1) lies 1.50 eV above the valence-band top and 0.29 eV below the conduction-band bottom. It takes more than one electron at once (negative U), and there the charge 0 lies 0.18 eV higher by a hydrogen-like estimate.", "Counting from the valence-band top, the study from r²SCAN+rVV10's energies, in the same gap, has (+1/−1) at 1.28 eV; (−1/−3) at 1.76 eV.", "At a charge of +1, it has 4 Hf at 2.75 to 2.83 Å and 6 S at 3.26 to 3.35 Å, where S had 4 Hf at 2.58 to 2.71 Å and 6 S at 3.26 to 3.40 Å. At a charge of −1, it has 4 Hf at 2.78 to 2.85 Å and 8 S at 3.24 to 3.39 Å, where S had 4 Hf at 2.58 to 2.71 Å and 8 S at 3.26 to 3.40 Å.", "At a charge of −3, HSE06 leaves a force of 0.7 eV/Å, net of any in the perfect cell, on an atom of a localised state that misses being stable by 0.32 eV, so that state might gain up to some tenths of an eV by relaxing.", "The remaining notes are on the crystal's structure and ground state.", "The crystal lies 8 meV per atom above another structure of this formula, one from the Materials Project in space group P2_1/m."], "on_the_method": {"known_error": "Twenty donors' levels were 0.13 eV from measured ones on average, but the eight deeper than 0.1 eV were 0.3 off and the worst 1.2."}}, "run_times": {"this_property": ["Our DFT code, r²SCAN single point, 2 runs (8 atoms): 8 s (60 k-points) and 10 s (224 k-points) on 4 vCPUs (AMD EPYC).", "Our DFT code, r²SCAN single point with band energies, 2 runs (8 atoms, 60 k-points): 6 s (bands at 4 k-points) and 10 s (bands at 68 k-points) on 4 vCPUs (AMD EPYC).", "Our DFT code, HSE06 single point with band energies (8 atoms, 96 k-points, bands at 1 k-point): 47 s on 16 vCPUs (AMD EPYC).", "Our DFT code, r²SCAN single point with band energies (8 atoms, 140 k-points, bands at 4 k-points): 5 s on 4 vCPUs (AMD EPYC).", "Our DFT code, r²SCAN DFPT Γ-point phonons, permittivity and Born charges with their ground state (8 atoms, 140 k-points, 480-point k-mesh for the density and further k-points of its own for the field's response): 55 s on 16 vCPUs (AMD EPYC).", "pydefect, finite-size charge corrections, 25 runs: 2 to 3 s each on 4 vCPUs (AMD EPYC), summing to 65 s.", "Its runs, timed or not, include those on the perfect crystal, and the semilocal search for the defect's structures."]}}